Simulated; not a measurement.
{"fragment": "CH3CH(CH3)NC(CH3)NC(CH2)CH2", "formula": "C8H14N2", "face": "Cu(111)", "about": "Part of a network of reactions for the thermal atomic layer deposition of Cu on itself. The slab was cut from the crystal at rev-vdW-DF2's lattice (a = 3.608 Å), and is 6.2 Å thick, with its lowest 50% of atoms held. In rev-vdW-DF2's tests of this slab with Cl, CO and an adatom, a finer k-mesh than the energies' moved an energy of adsorption by up to 0.02 eV (1.4%), a wider cell (where the site was the same) by 0.03 eV (2.2%), and more held layers by 0.04 eV (3.0%), where the percentages are of those energies' mean size.", "method": "Plane-wave PAW DFT. rev-vdW-DF2 made the structures and vibrations, from starts that learned potentials proposed, and r²SCAN+rVV10, optB88-vdW and RPBE are single points on those structures. optB88-vdW is close kin to rev-vdW-DF2, so their agreement shows little, and RPBE has no dispersion, so it binds large fragments too weakly. A star marks what is adsorbed. Each fragment is alone in its cell on a clean face, where a film that grows is crowded and rough. Energies are electronic, with no zero-point energy unless they say so. The slab is Cu100, with its lowest 50 atoms held, in a cell of 1.41 nm² by 25 Å, with a dipole correction. Its k-mesh is 2×2 shifted for structures and 3×3 shifted for energies, which are extrapolated from a Gaussian smearing of 0.2 eV. Each energy had a search for lower electronic states. rev-vdW-DF2's also tested for a magnet, and the other methods have spin only where it found one. Free molecules and solids were relaxed in rev-vdW-DF2 too, in cells and meshes of their own, and each method has one cutoff for them and the slab. Atoms count as bonded within 1.22 times the sum of their covalent radii plus 0.1 Å, and hollows of different stacking aren't told apart. Wavenumbers are with the slab held still, so by the reduced mass the stretch of a bond to one of its atoms is too low, by up to about half where that atom is much the lighter.", "search": "The learned potential PET-MAD relaxed 112 starts, which were made by docking it at random sites. It then tried 96 changes to the lowest. Another learned potential relaxed 144 more starts. DFT relaxed 4 of the proposed structures.", "known_errors": ["Against 9 binding energies of H, O and small molecules on Ru, Rh and Ir, derived from measurements, the mean absolute error was 0.33 eV (29% of the mean size) in rev-vdW-DF2, 0.49 (43%) in r²SCAN+rVV10, 0.33 (29%) in optB88-vdW and 0.29 (25%) in RPBE. In rev-vdW-DF2, all of them were too strong. RPBE's error is mostly that of NH₃ and two alkanes, which it binds too weakly or not at all. In rev-vdW-DF2, 7 differences between them of over 0.2 eV (0.61 on average) were 25% off, and 100% had the right sign. So rev-vdW-DF2 missed our pass mark (0.2 eV and 25%, with differences under 50% off and 85% right in sign). Trends between faces are barely tested. No measured case had a halogen, a precursor or a large ligand, or was on Mo or a compound.", "A random 75 early fragments were searched again, about three times as hard and from another seed. In rev-vdW-DF2 that found a state over 0.1 eV lower (3% of a mean formation energy) in 6 of them, by at most 0.8 eV. The larger ones among them had had about 50 to 65 starts on PET-MAD, where later ones have 112."], "first_starts_that_became_something_else_on_PET-MAD": {"cyclo[C(NC(CH3)(NCH(CH3)2))CH2CH2]*": 4, "cyclo[C(CH2)CH2N(CH(CH3)2)C(CH3)N]*": 1}, "formation_energy_eV": {"reaction": "8 CH4(g) + 2 NH3(g) → CH3CH(CH3)NC(CH3)NC(CH2)CH2* + 12 H2(g)", "rev-vdW-DF2": 7.44, "r²SCAN+rVV10": 7.94, "optB88-vdW": 7.27, "RPBE": 11.04, "range": "3.77 eV, 45% of their mean size (0.67 eV without RPBE)", "signs": "agree"}, "in_rev-vdW-DF2": {"bonded": "C to 1 Cu (×3); N to 2 Cu; N to 1 Cu", "bonds_to_the_slab_Å": {"C1–Cu(s)": [2.16], "C4–Cu(s)": [2.2], "C5–Cu(s)": [2.1], "N8–Cu(s)": [2.05, 2.17], "N14–Cu(s)": [2.04]}, "own_bonds_Å": {"C1–C4": 1.41, "C4–C5": 1.45, "C4–N8": 1.43, "N8–C9": 1.37, "C9–C10": 1.51, "C9–N14": 1.31, "N14–C15": 1.47, "C15–C17": 1.53, "C15–C21": 1.52}, "bader_charge_e": -0.71, "bader_charges_e": {"C1": -0.16, "C4": 0.26, "C5": -0.17, "N8": -1.13, "C9": 1.01, "C10": 0.01, "N14": -1.12, "C15": 0.36, "C17": 0.01, "C21": 0.01}, "work_function_eV": {"clean": 5.04, "with_it": 3.89}, "d_band_centre_of_the_bonded_atoms_when_clean_eV": -2.45, "largest_move_of_a_slab_atom_Å": 0.27, "wavenumbers_cm-1": "57 68 78 93 99 125 142 155 190 226 237 251 257 281 292 327 404 433 459 490 514 547 557 635 678 739 775 808 812 870 884 897 922 947 987 1002 1013 1046 1109 1117 1158 1241 1289 1301 1326 1334 1338 1351 1353 1402 1410 1415 1421 1430 1431 1438 1442 1504 2839 2862 2948 2957 2966 2976 2987 3009 3010 3013 3019 3054 3066 3111", "poses_and_their_eV_above_it_on_the_structures_mesh": [["C to 1 Cu (×3); N to 1 Cu (×2)", 0.0], ["C to 1 Cu (×3); N to 2 Cu; N to 1 Cu", 0.0], ["C to 1 Cu (×2); N to 1 Cu; N to 2 Cu", 0.11]], "structure_Å": "C1 0.00 0.00 2.13; H2 -0.78 0.66 2.51; H3 -0.14 -1.07 2.29; C4 1.31 0.49 2.00; C5 1.66 1.89 2.09; H6 2.69 2.09 2.42; H7 0.92 2.53 2.59; N8 2.35 -0.44 1.66; C9 3.18 -0.94 2.62; C10 2.87 -0.64 4.07; H11 3.72 -0.15 4.57; H12 2.00 0.02 4.16; H13 2.65 -1.56 4.62; N14 4.20 -1.68 2.25; C15 5.09 -2.25 3.26; H16 4.65 -2.09 4.26; C17 6.45 -1.55 3.25; H18 6.34 -0.46 3.36; H19 6.97 -1.73 2.29; H20 7.09 -1.93 4.06; C21 5.23 -3.76 3.10; H22 5.78 -4.01 2.17; H23 5.82 -4.18 3.93; H24 4.25 -4.26 3.06; Cu(s) 0.32 0.43 0.04; Cu(s) 1.77 2.61 0.12; Cu(s) 1.80 -1.80 0.06; Cu(s) 3.16 0.38 -0.03; Cu(s) 4.44 -1.87 0.23"}, "run_times": ["a search for a fragment's poses with the learned potential PET-MAD (124 atoms): 1,663 s on 16 vCPUs (AMD EPYC).", "relaxations with a learned potential, and not DFT (124 atoms): 45 s on one shared H100.", "rev-vdW-DF2 relaxation of a slab, 5 runs (100 to 124 atoms): 52 to 542 s each on 16 vCPUs (AMD EPYC, Intel Xeon).", "rev-vdW-DF2 single point on a slab, with a search for lower electronic states, 4 runs (100 to 124 atoms): 39 to 1,054 s each on 16 vCPUs (AMD EPYC, Intel Xeon).", "r²SCAN+rVV10 single point on a slab, with a search for lower electronic states, 2 runs (100 to 124 atoms): 264 to 408 s each on 16 vCPUs (AMD EPYC, Intel Xeon).", "optB88-vdW single point on a slab, with a search for lower electronic states, 2 runs (100 to 124 atoms): 91 to 194 s each on 16 vCPUs (AMD EPYC, Intel Xeon).", "RPBE single point on a slab, with a search for lower electronic states, 2 runs (100 to 124 atoms): 115 to 118 s each on 16 vCPUs (AMD EPYC, Intel Xeon).", "rev-vdW-DF2 force constants of an adsorbate by finite differences in the DFT code, 4 runs (124 atoms): 1,327 to 4,463 s each on 16 vCPUs (AMD EPYC, Intel Xeon)."]}